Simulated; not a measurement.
{"series": "on several surfaces: HfCp(NMe₂)₃ binds at X–H and loses NMe₂ as HNMe₂", "what_changes": "the surface", "about": "These values are gathered from the members' own records, and the series may have further members that aren't given here. A pair of members is compared in the methods that have both. The methods disagree on it if two put it in opposite orders, each by more than any stated margin, and it's otherwise too close to tell if one is within that margin. Signs are counted likewise. A percentage is null where the mean size is within the margin. Agreement between methods doesn't show that they're right.", "quantities": [{"quantity": "the barrier from the lowest earlier minimum on the surface to the saddle, in eV", "methods_and_checks": [{"for": ["Si(100)-(2×1), with one H on each dimer atom"], "about": "Plane-wave PAW DFT on slabs in the DFT code, with no zero-point terms. A learned potential proposed the structures, r²SCAN+rVV10 converged them, and any other method is a single point on those. This sort of step hasn't been checked against measurements. Where 17 of our saddles' energies from the gas were set against experiments, mostly for small molecules on silicon and metals, r²SCAN+rVV10 was off by 0.38 eV on average (70% of their mean size), and too low in 16. On the same structures the error was 0.30 eV (55%) in rev-vdW-DF2, 0.28 eV (51%) in RPBE. RPBE has no dispersion term, so can put a state that dispersion binds, as it does a large adsorbed molecule, far too high. The methods' agreement is therefore also counted without it."}, {"for": ["hydroxylated monoclinic HfO₂(-111), with 2.3 terminal OH and 2.3 bridging OH per nm²", "α-cristobalite SiO₂(101) with 4.9 single silanols per nm²", "β-Si₃N₄(0001) with 6.0 NH₂ and 6.0 NH per nm²"], "about": "Plane-wave PAW DFT on slabs in the DFT code, with no zero-point terms. A learned potential proposed the structures, r²SCAN+rVV10 converged them, and any other method is a single point on those. This sort of step missed our check against measurements. Against 4 measured apparent activation energies, of silanes with silica's OH and of water with Al–CH₃, with zero-point terms added, r²SCAN+rVV10 was off by 0.27 eV on average (31% of their mean size), and too low in 2. On the same structures the error was 0.26 eV (30%) in HSE06-D3(BJ), 0.28 eV (33%) in rev-vdW-DF2, 0.48 eV (56%) in RPBE. Of 5 differences over 0.3 eV between those cases, r²SCAN+rVV10 had the right sign in 3, and was off by 0.45 eV (55%) on average. One reference was measured in supercritical CO₂, and one is our slope through two measured rates. No barrier of a metal precursor, or on a nitride, was checked. As a rough test of energies, one molecule's ligand exchanges in r²SCAN+rVV10 released this share of a whole cycle's measured heat, which includes the film's condensation: 72% for Al₂O₃. RPBE has no dispersion term, so can put a state that dispersion binds, as it does a large adsorbed molecule, far too high. The methods' agreement is therefore also counted without it."}], "members": [{"member": "Si(100)-(2×1), with one H on each dimer atom", "r²SCAN+rVV10": 0.57, "HSE06-D3(BJ)": 0.53, "rev-vdW-DF2": 0.57, "RPBE": 0.76, "ωB97M-V": 0.78}, {"member": "hydroxylated monoclinic HfO₂(-111), with 2.3 terminal OH and 2.3 bridging OH per nm²", "note": "Its own record lists a doubt. It counts from the gas bound at another site. Its path starts with a bond already parted, so its barrier may be only a later part's.", "r²SCAN+rVV10": 0.19, "HSE06-D3(BJ)": 0.18, "rev-vdW-DF2": 0.37, "RPBE": 1.28, "ωB97M-V": 0.2}, {"member": "α-cristobalite SiO₂(101) with 4.9 single silanols per nm²", "note": "Its own record lists a doubt.", "r²SCAN+rVV10": 0.06, "HSE06-D3(BJ)": 0.1, "rev-vdW-DF2": 0.03, "RPBE": 0.02, "ωB97M-V": 0.12}, {"member": "β-Si₃N₄(0001) with 6.0 NH₂ and 6.0 NH per nm²", "note": "Its own record lists a doubt.", "r²SCAN+rVV10": 1.17, "HSE06-D3(BJ)": 1.16, "rev-vdW-DF2": 1.25, "RPBE": 2.03, "ωB97M-V": 1.19}], "agreement": {"margin": 0.03, "all methods but RPBE": {"on_each_member's_sign": {"agree": 3, "disagree": 0, "too_close_to_tell": 1}, "on_each_pair's_order": {"agree": 6, "disagree": 0}}, "all methods": {"on_each_member's_sign": {"agree": 3, "disagree": 0, "too_close_to_tell": 1}, "on_each_pair's_order": {"agree": 5, "disagree": 1}}, "HSE06-D3(BJ) against r²SCAN+rVV10": {"on_each_member's_sign": {"agree": 4, "disagree": 0}, "on_each_pair's_order": {"agree": 6, "disagree": 0}, "mean_difference": -0.005, "mean_absolute_difference_as_percent_of_the_mean_size": 5.0, "mean_absolute_difference_in_changes_between_members_as_percent_of_their_mean_size": 6.5}, "rev-vdW-DF2 against r²SCAN+rVV10": {"on_each_member's_sign": {"agree": 3, "disagree": 0, "too_close_to_tell": 1}, "on_each_pair's_order": {"agree": 6, "disagree": 0}, "mean_difference": 0.0575, "mean_absolute_difference_as_percent_of_the_mean_size": 14.6, "mean_absolute_difference_in_changes_between_members_as_percent_of_their_mean_size": 19.1}, "ωB97M-V against r²SCAN+rVV10": {"on_each_member's_sign": {"agree": 4, "disagree": 0}, "on_each_pair's_order": {"agree": 6, "disagree": 0}, "mean_difference": 0.075, "mean_absolute_difference_as_percent_of_the_mean_size": 15.1, "mean_absolute_difference_in_changes_between_members_as_percent_of_their_mean_size": 17.3}, "RPBE against r²SCAN+rVV10": {"on_each_member's_sign": {"agree": 3, "disagree": 0, "too_close_to_tell": 1}, "on_each_pair's_order": {"agree": 5, "disagree": 1}, "mean_difference": 0.525, "mean_absolute_difference_as_percent_of_the_mean_size": 109.5, "mean_absolute_difference_in_changes_between_members_as_percent_of_their_mean_size": 109.4}}}, {"quantity": "the largest rise on the whole way from the reactants to the products, any desorption included, in eV", "methods_and_checks": [{"for": ["Si(100)-(2×1), with one H on each dimer atom"], "about": "Plane-wave PAW DFT on slabs in the DFT code, with no zero-point terms. A learned potential proposed the structures, r²SCAN+rVV10 converged them, and any other method is a single point on those. This sort of step hasn't been checked against measurements. Where 17 of our saddles' energies from the gas were set against experiments, mostly for small molecules on silicon and metals, r²SCAN+rVV10 was off by 0.38 eV on average (70% of their mean size), and too low in 16. On the same structures the error was 0.30 eV (55%) in rev-vdW-DF2, 0.28 eV (51%) in RPBE. RPBE has no dispersion term, so can put a state that dispersion binds, as it does a large adsorbed molecule, far too high. The methods' agreement is therefore also counted without it."}, {"for": ["hydroxylated monoclinic HfO₂(-111), with 2.3 terminal OH and 2.3 bridging OH per nm²", "α-cristobalite SiO₂(101) with 4.9 single silanols per nm²", "β-Si₃N₄(0001) with 6.0 NH₂ and 6.0 NH per nm²"], "about": "Plane-wave PAW DFT on slabs in the DFT code, with no zero-point terms. A learned potential proposed the structures, r²SCAN+rVV10 converged them, and any other method is a single point on those. This sort of step missed our check against measurements. Against 4 measured apparent activation energies, of silanes with silica's OH and of water with Al–CH₃, with zero-point terms added, r²SCAN+rVV10 was off by 0.27 eV on average (31% of their mean size), and too low in 2. On the same structures the error was 0.26 eV (30%) in HSE06-D3(BJ), 0.28 eV (33%) in rev-vdW-DF2, 0.48 eV (56%) in RPBE. Of 5 differences over 0.3 eV between those cases, r²SCAN+rVV10 had the right sign in 3, and was off by 0.45 eV (55%) on average. One reference was measured in supercritical CO₂, and one is our slope through two measured rates. No barrier of a metal precursor, or on a nitride, was checked. As a rough test of energies, one molecule's ligand exchanges in r²SCAN+rVV10 released this share of a whole cycle's measured heat, which includes the film's condensation: 72% for Al₂O₃. RPBE has no dispersion term, so can put a state that dispersion binds, as it does a large adsorbed molecule, far too high. The methods' agreement is therefore also counted without it."}], "members": [{"member": "Si(100)-(2×1), with one H on each dimer atom", "r²SCAN+rVV10": 0.57, "HSE06-D3(BJ)": 0.53, "rev-vdW-DF2": 0.57, "RPBE": 1.46, "ωB97M-V": 0.78}, {"member": "hydroxylated monoclinic HfO₂(-111), with 2.3 terminal OH and 2.3 bridging OH per nm²", "note": "Its own record lists a doubt. It counts from the gas bound at another site. Its path starts with a bond already parted, so its barrier may be only a later part's.", "r²SCAN+rVV10": 0.19, "HSE06-D3(BJ)": 0.18, "rev-vdW-DF2": 0.37, "RPBE": 2.47, "ωB97M-V": 0.2}, {"member": "α-cristobalite SiO₂(101) with 4.9 single silanols per nm²", "note": "Its own record lists a doubt.", "r²SCAN+rVV10": 0.71, "HSE06-D3(BJ)": 0.58, "rev-vdW-DF2": 0.59, "RPBE": 0.21, "ωB97M-V": 0.78}, {"member": "β-Si₃N₄(0001) with 6.0 NH₂ and 6.0 NH per nm²", "note": "Its own record lists a doubt.", "r²SCAN+rVV10": 1.17, "HSE06-D3(BJ)": 1.16, "rev-vdW-DF2": 1.25, "RPBE": 2.59, "ωB97M-V": 1.19}], "agreement": {"margin": 0.03, "all methods but RPBE": {"on_each_member's_sign": {"agree": 4, "disagree": 0}, "on_each_pair's_order": {"agree": 5, "disagree": 0, "too_close_to_tell": 1}}, "all methods": {"on_each_member's_sign": {"agree": 4, "disagree": 0}, "on_each_pair's_order": {"agree": 3, "disagree": 3}}, "HSE06-D3(BJ) against r²SCAN+rVV10": {"on_each_member's_sign": {"agree": 4, "disagree": 0}, "on_each_pair's_order": {"agree": 6, "disagree": 0}, "mean_difference": -0.0475, "mean_absolute_difference_as_percent_of_the_mean_size": 7.2, "mean_absolute_difference_in_changes_between_members_as_percent_of_their_mean_size": 12.7}, "rev-vdW-DF2 against r²SCAN+rVV10": {"on_each_member's_sign": {"agree": 4, "disagree": 0}, "on_each_pair's_order": {"agree": 5, "disagree": 0, "too_close_to_tell": 1}, "mean_difference": 0.035, "mean_absolute_difference_as_percent_of_the_mean_size": 14.4, "mean_absolute_difference_in_changes_between_members_as_percent_of_their_mean_size": 31.8}, "ωB97M-V against r²SCAN+rVV10": {"on_each_member's_sign": {"agree": 4, "disagree": 0}, "on_each_pair's_order": {"agree": 5, "disagree": 0, "too_close_to_tell": 1}, "mean_difference": 0.0775, "mean_absolute_difference_as_percent_of_the_mean_size": 11.7, "mean_absolute_difference_in_changes_between_members_as_percent_of_their_mean_size": 21.1}, "RPBE against r²SCAN+rVV10": {"on_each_member's_sign": {"agree": 4, "disagree": 0}, "on_each_pair's_order": {"agree": 3, "disagree": 3}, "mean_difference": 1.02, "mean_absolute_difference_as_percent_of_the_mean_size": 192.8, "mean_absolute_difference_in_changes_between_members_as_percent_of_their_mean_size": 288.0}}}, {"quantity": "the saddle's energy from the gas, in eV", "methods_and_checks": [{"for": ["Si(100)-(2×1), with one H on each dimer atom"], "about": "Plane-wave PAW DFT on slabs in the DFT code, with no zero-point terms. A learned potential proposed the structures, r²SCAN+rVV10 converged them, and any other method is a single point on those. This sort of step hasn't been checked against measurements. Where 17 of our saddles' energies from the gas were set against experiments, mostly for small molecules on silicon and metals, r²SCAN+rVV10 was off by 0.38 eV on average (70% of their mean size), and too low in 16. On the same structures the error was 0.30 eV (55%) in rev-vdW-DF2, 0.28 eV (51%) in RPBE. RPBE has no dispersion term, so can put a state that dispersion binds, as it does a large adsorbed molecule, far too high. The methods' agreement is therefore also counted without it."}, {"for": ["hydroxylated monoclinic HfO₂(-111), with 2.3 terminal OH and 2.3 bridging OH per nm²", "α-cristobalite SiO₂(101) with 4.9 single silanols per nm²", "β-Si₃N₄(0001) with 6.0 NH₂ and 6.0 NH per nm²"], "about": "Plane-wave PAW DFT on slabs in the DFT code, with no zero-point terms. A learned potential proposed the structures, r²SCAN+rVV10 converged them, and any other method is a single point on those. This sort of step missed our check against measurements. Against 4 measured apparent activation energies, of silanes with silica's OH and of water with Al–CH₃, with zero-point terms added, r²SCAN+rVV10 was off by 0.27 eV on average (31% of their mean size), and too low in 2. On the same structures the error was 0.26 eV (30%) in HSE06-D3(BJ), 0.28 eV (33%) in rev-vdW-DF2, 0.48 eV (56%) in RPBE. Of 5 differences over 0.3 eV between those cases, r²SCAN+rVV10 had the right sign in 3, and was off by 0.45 eV (55%) on average. One reference was measured in supercritical CO₂, and one is our slope through two measured rates. No barrier of a metal precursor, or on a nitride, was checked. As a rough test of energies, one molecule's ligand exchanges in r²SCAN+rVV10 released this share of a whole cycle's measured heat, which includes the film's condensation: 72% for Al₂O₃. RPBE has no dispersion term, so can put a state that dispersion binds, as it does a large adsorbed molecule, far too high. The methods' agreement is therefore also counted without it."}], "members": [{"member": "Si(100)-(2×1), with one H on each dimer atom", "r²SCAN+rVV10": -0.09, "HSE06-D3(BJ)": -0.27, "rev-vdW-DF2": -0.07, "RPBE": 1.28, "ωB97M-V": -0.03}, {"member": "hydroxylated monoclinic HfO₂(-111), with 2.3 terminal OH and 2.3 bridging OH per nm²", "note": "Its own record lists a doubt. Its path starts with a bond already parted, so its barrier may be only a later part's.", "r²SCAN+rVV10": -1.3, "HSE06-D3(BJ)": -1.46, "rev-vdW-DF2": -0.7, "RPBE": 2.47, "ωB97M-V": -1.44}, {"member": "α-cristobalite SiO₂(101) with 4.9 single silanols per nm²", "note": "Its own record lists a doubt.", "r²SCAN+rVV10": -1.04, "HSE06-D3(BJ)": -1.07, "rev-vdW-DF2": -0.93, "RPBE": 0.21, "ωB97M-V": -0.98}, {"member": "β-Si₃N₄(0001) with 6.0 NH₂ and 6.0 NH per nm²", "note": "Its own record lists a doubt.", "r²SCAN+rVV10": 0.28, "HSE06-D3(BJ)": 0.23, "rev-vdW-DF2": 0.5, "RPBE": 2.59, "ωB97M-V": 0.26}], "agreement": {"margin": 0.03, "all methods but RPBE": {"on_each_member's_sign": {"agree": 3, "disagree": 0, "too_close_to_tell": 1}, "on_each_pair's_order": {"agree": 5, "disagree": 1}}, "all methods": {"on_each_member's_sign": {"agree": 1, "disagree": 3}, "on_each_pair's_order": {"agree": 4, "disagree": 2}}, "HSE06-D3(BJ) against r²SCAN+rVV10": {"on_each_member's_sign": {"agree": 4, "disagree": 0}, "on_each_pair's_order": {"agree": 6, "disagree": 0}, "mean_difference": -0.105, "mean_absolute_difference_as_percent_of_the_mean_size": 15.5, "mean_absolute_difference_in_changes_between_members_as_percent_of_their_mean_size": 9.8}, "rev-vdW-DF2 against r²SCAN+rVV10": {"on_each_member's_sign": {"agree": 4, "disagree": 0}, "on_each_pair's_order": {"agree": 5, "disagree": 1}, "mean_difference": 0.238, "mean_absolute_difference_as_percent_of_the_mean_size": 35.1, "mean_absolute_difference_in_changes_between_members_as_percent_of_their_mean_size": 32.5}, "ωB97M-V against r²SCAN+rVV10": {"on_each_member's_sign": {"agree": 3, "disagree": 0, "too_close_to_tell": 1}, "on_each_pair's_order": {"agree": 6, "disagree": 0}, "mean_difference": -0.01, "mean_absolute_difference_as_percent_of_the_mean_size": 10.3, "mean_absolute_difference_in_changes_between_members_as_percent_of_their_mean_size": 12.0}, "RPBE against r²SCAN+rVV10": {"on_each_member's_sign": {"agree": 1, "disagree": 3}, "on_each_pair's_order": {"agree": 4, "disagree": 2}, "mean_difference": 2.17, "mean_absolute_difference_as_percent_of_the_mean_size": 321.0, "mean_absolute_difference_in_changes_between_members_as_percent_of_their_mean_size": 149.4}}}, {"quantity": "the adsorption energy, in eV", "methods_and_checks": [{"for": ["Si(100)-(2×1), with one H on each dimer atom"], "about": "Plane-wave PAW DFT on slabs in the DFT code, with no zero-point terms. A learned potential proposed the structures, r²SCAN+rVV10 converged them, and any other method is a single point on those. This sort of step hasn't been checked against measurements. Where 17 of our saddles' energies from the gas were set against experiments, mostly for small molecules on silicon and metals, r²SCAN+rVV10 was off by 0.38 eV on average (70% of their mean size), and too low in 16. On the same structures the error was 0.30 eV (55%) in rev-vdW-DF2, 0.28 eV (51%) in RPBE. RPBE has no dispersion term, so can put a state that dispersion binds, as it does a large adsorbed molecule, far too high. The methods' agreement is therefore also counted without it."}, {"for": ["hydroxylated monoclinic HfO₂(-111), with 2.3 terminal OH and 2.3 bridging OH per nm²", "α-cristobalite SiO₂(101) with 4.9 single silanols per nm²", "β-Si₃N₄(0001) with 6.0 NH₂ and 6.0 NH per nm²"], "about": "Plane-wave PAW DFT on slabs in the DFT code, with no zero-point terms. A learned potential proposed the structures, r²SCAN+rVV10 converged them, and any other method is a single point on those. This sort of step missed our check against measurements. Against 4 measured apparent activation energies, of silanes with silica's OH and of water with Al–CH₃, with zero-point terms added, r²SCAN+rVV10 was off by 0.27 eV on average (31% of their mean size), and too low in 2. On the same structures the error was 0.26 eV (30%) in HSE06-D3(BJ), 0.28 eV (33%) in rev-vdW-DF2, 0.48 eV (56%) in RPBE. Of 5 differences over 0.3 eV between those cases, r²SCAN+rVV10 had the right sign in 3, and was off by 0.45 eV (55%) on average. One reference was measured in supercritical CO₂, and one is our slope through two measured rates. No barrier of a metal precursor, or on a nitride, was checked. As a rough test of energies, one molecule's ligand exchanges in r²SCAN+rVV10 released this share of a whole cycle's measured heat, which includes the film's condensation: 72% for Al₂O₃. RPBE has no dispersion term, so can put a state that dispersion binds, as it does a large adsorbed molecule, far too high. The methods' agreement is therefore also counted without it."}], "members": [{"member": "Si(100)-(2×1), with one H on each dimer atom", "r²SCAN+rVV10": -0.66, "HSE06-D3(BJ)": -0.81, "rev-vdW-DF2": -0.64, "RPBE": 0.52, "ωB97M-V": -0.81}, {"member": "hydroxylated monoclinic HfO₂(-111), with 2.3 terminal OH and 2.3 bridging OH per nm²", "note": "Its own record lists a doubt. Its path starts with a bond already parted, so its barrier may be only a later part's.", "r²SCAN+rVV10": -1.5, "HSE06-D3(BJ)": -1.64, "rev-vdW-DF2": -1.07, "RPBE": 1.19, "ωB97M-V": -1.64}, {"member": "α-cristobalite SiO₂(101) with 4.9 single silanols per nm²", "note": "Its own record lists a doubt.", "r²SCAN+rVV10": -1.1, "HSE06-D3(BJ)": -1.16, "rev-vdW-DF2": -0.96, "RPBE": 0.19, "ωB97M-V": -1.1}, {"member": "β-Si₃N₄(0001) with 6.0 NH₂ and 6.0 NH per nm²", "note": "Its own record lists a doubt.", "r²SCAN+rVV10": -0.89, "HSE06-D3(BJ)": -0.92, "rev-vdW-DF2": -0.74, "RPBE": 0.56, "ωB97M-V": -0.93}], "agreement": {"margin": 0.03, "all methods but RPBE": {"on_each_member's_sign": {"agree": 4, "disagree": 0}, "on_each_pair's_order": {"agree": 6, "disagree": 0}}, "all methods": {"on_each_member's_sign": {"agree": 0, "disagree": 4}, "on_each_pair's_order": {"agree": 2, "disagree": 4}}, "HSE06-D3(BJ) against r²SCAN+rVV10": {"on_each_member's_sign": {"agree": 4, "disagree": 0}, "on_each_pair's_order": {"agree": 6, "disagree": 0}, "mean_difference": -0.095, "mean_absolute_difference_as_percent_of_the_mean_size": 9.2, "mean_absolute_difference_in_changes_between_members_as_percent_of_their_mean_size": 16.1}, "rev-vdW-DF2 against r²SCAN+rVV10": {"on_each_member's_sign": {"agree": 4, "disagree": 0}, "on_each_pair's_order": {"agree": 6, "disagree": 0}, "mean_difference": 0.185, "mean_absolute_difference_as_percent_of_the_mean_size": 17.8, "mean_absolute_difference_in_changes_between_members_as_percent_of_their_mean_size": 45.4}, "ωB97M-V against r²SCAN+rVV10": {"on_each_member's_sign": {"agree": 4, "disagree": 0}, "on_each_pair's_order": {"agree": 6, "disagree": 0}, "mean_difference": -0.0825, "mean_absolute_difference_as_percent_of_the_mean_size": 8.0, "mean_absolute_difference_in_changes_between_members_as_percent_of_their_mean_size": 20.1}, "RPBE against r²SCAN+rVV10": {"on_each_member's_sign": {"agree": 0, "disagree": 4}, "on_each_pair's_order": {"agree": 2, "disagree": 4}, "mean_difference": 1.65, "mean_absolute_difference_as_percent_of_the_mean_size": 159.3, "mean_absolute_difference_in_changes_between_members_as_percent_of_their_mean_size": 171.8}}}, {"quantity": "the reaction energy, in eV", "methods_and_checks": [{"for": ["Si(100)-(2×1), with one H on each dimer atom"], "about": "Plane-wave PAW DFT on slabs in the DFT code, with no zero-point terms. A learned potential proposed the structures, r²SCAN+rVV10 converged them, and any other method is a single point on those. This sort of step hasn't been checked against measurements. Where 17 of our saddles' energies from the gas were set against experiments, mostly for small molecules on silicon and metals, r²SCAN+rVV10 was off by 0.38 eV on average (70% of their mean size), and too low in 16. On the same structures the error was 0.30 eV (55%) in rev-vdW-DF2, 0.28 eV (51%) in RPBE. RPBE has no dispersion term, so can put a state that dispersion binds, as it does a large adsorbed molecule, far too high. The methods' agreement is therefore also counted without it."}, {"for": ["hydroxylated monoclinic HfO₂(-111), with 2.3 terminal OH and 2.3 bridging OH per nm²", "α-cristobalite SiO₂(101) with 4.9 single silanols per nm²", "β-Si₃N₄(0001) with 6.0 NH₂ and 6.0 NH per nm²"], "about": "Plane-wave PAW DFT on slabs in the DFT code, with no zero-point terms. A learned potential proposed the structures, r²SCAN+rVV10 converged them, and any other method is a single point on those. This sort of step missed our check against measurements. Against 4 measured apparent activation energies, of silanes with silica's OH and of water with Al–CH₃, with zero-point terms added, r²SCAN+rVV10 was off by 0.27 eV on average (31% of their mean size), and too low in 2. On the same structures the error was 0.26 eV (30%) in HSE06-D3(BJ), 0.28 eV (33%) in rev-vdW-DF2, 0.48 eV (56%) in RPBE. Of 5 differences over 0.3 eV between those cases, r²SCAN+rVV10 had the right sign in 3, and was off by 0.45 eV (55%) on average. One reference was measured in supercritical CO₂, and one is our slope through two measured rates. No barrier of a metal precursor, or on a nitride, was checked. As a rough test of energies, one molecule's ligand exchanges in r²SCAN+rVV10 released this share of a whole cycle's measured heat, which includes the film's condensation: 72% for Al₂O₃. RPBE has no dispersion term, so can put a state that dispersion binds, as it does a large adsorbed molecule, far too high. The methods' agreement is therefore also counted without it."}], "members": [{"member": "Si(100)-(2×1), with one H on each dimer atom", "r²SCAN+rVV10": -0.18, "HSE06-D3(BJ)": -0.53, "rev-vdW-DF2": -0.18, "RPBE": 0.7, "ωB97M-V": -0.34}, {"member": "hydroxylated monoclinic HfO₂(-111), with 2.3 terminal OH and 2.3 bridging OH per nm²", "note": "Its own record lists a doubt. Its path starts with a bond already parted, so its barrier may be only a later part's.", "r²SCAN+rVV10": -3.12, "HSE06-D3(BJ)": -3.31, "rev-vdW-DF2": -2.57, "RPBE": -0.43, "ωB97M-V": -3.35}, {"member": "α-cristobalite SiO₂(101) with 4.9 single silanols per nm²", "note": "Its own record lists a doubt.", "r²SCAN+rVV10": -1.8, "HSE06-D3(BJ)": -1.89, "rev-vdW-DF2": -1.65, "RPBE": -0.83, "ωB97M-V": -1.83}, {"member": "β-Si₃N₄(0001) with 6.0 NH₂ and 6.0 NH per nm²", "note": "Its own record lists a doubt.", "r²SCAN+rVV10": -0.5, "HSE06-D3(BJ)": -0.67, "rev-vdW-DF2": -0.33, "RPBE": 0.66, "ωB97M-V": -0.63}], "agreement": {"margin": 0.03, "all methods but RPBE": {"on_each_member's_sign": {"agree": 4, "disagree": 0}, "on_each_pair's_order": {"agree": 6, "disagree": 0}}, "all methods": {"on_each_member's_sign": {"agree": 2, "disagree": 2}, "on_each_pair's_order": {"agree": 5, "disagree": 1}}, "HSE06-D3(BJ) against r²SCAN+rVV10": {"on_each_member's_sign": {"agree": 4, "disagree": 0}, "on_each_pair's_order": {"agree": 6, "disagree": 0}, "mean_difference": -0.2, "mean_absolute_difference_as_percent_of_the_mean_size": 14.3, "mean_absolute_difference_in_changes_between_members_as_percent_of_their_mean_size": 7.9}, "rev-vdW-DF2 against r²SCAN+rVV10": {"on_each_member's_sign": {"agree": 4, "disagree": 0}, "on_each_pair's_order": {"agree": 6, "disagree": 0}, "mean_difference": 0.218, "mean_absolute_difference_as_percent_of_the_mean_size": 15.5, "mean_absolute_difference_in_changes_between_members_as_percent_of_their_mean_size": 16.5}, "ωB97M-V against r²SCAN+rVV10": {"on_each_member's_sign": {"agree": 4, "disagree": 0}, "on_each_pair's_order": {"agree": 6, "disagree": 0}, "mean_difference": -0.138, "mean_absolute_difference_as_percent_of_the_mean_size": 9.8, "mean_absolute_difference_in_changes_between_members_as_percent_of_their_mean_size": 6.2}, "RPBE against r²SCAN+rVV10": {"on_each_member's_sign": {"agree": 2, "disagree": 2}, "on_each_pair's_order": {"agree": 5, "disagree": 1}, "mean_difference": 1.43, "mean_absolute_difference_as_percent_of_the_mean_size": 101.8, "mean_absolute_difference_in_changes_between_members_as_percent_of_their_mean_size": 55.5}}}]}